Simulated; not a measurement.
{"formula": "CsH3P2O7·H2O", "space_group": "P-1", "property": "effective masses", "method": {"name": "r²SCAN without spin–orbit coupling or phonons, as the bare bands' conductivity masses, averaged over each edge's carriers at 300 K", "program": "The DFT code and BoltzTraP2 26.3.1", "known_error": "We have no test on bands as narrow as its holes', whose masses depend strongly on the functional, and whose real carriers often hop as small polarons, while in our tests the electrons' masses of 12 semiconductors were 8% off HSE06's."}, "notes": ["A carrier's mass is the harmonic mean over directions.", "The distance to the next band is the least at one k-point, among the states within 0.1 eV of the edge.", "A density-of-states mass gives the effective density of states at 300 K, and can lie under the conductivity mass where a band isn't parabolic.", "Values are capped at 50 mₑ. A heavier mass is only rough, and the interpolation's noise can make it far too light.", "Coordinates of k are in the reciprocal axes of the conventional cell.", "The remaining notes are on the crystal's structure and ground state.", "The gap in r²SCAN is typically 20 to 30% too narrow, by our tests."], "caution": "Some of these results are doubtful; see the notes after them.", "structure": {"cell": {"a": 6.827, "b": 7.823, "c": 8.179, "alpha": 74.84, "beta": 69.09, "gamma": 88.64}, "sites": [["Cs", "2i", 0.1366, 0.3173, 0.1563], ["H", "2i", 0.1793, 0.7867, 0.1537], ["H", "2i", 0.2547, 0.0418, 0.5257], ["H", "2i", 0.2692, 0.5681, 0.4688], ["H", "2i", 0.3914, 0.7678, 0.8199], ["H", "2i", 0.4484, 0.6305, 0.7143], ["P", "2i", 0.2123, 0.2485, 0.6685], ["P", "2i", 0.3832, 0.8437, 0.2922], ["O", "2i", 0.024, 0.2974, 0.8067], ["O", "2i", 0.1657, 0.0627, 0.6469], ["O", "2i", 0.2404, 0.7002, 0.4613], ["O", "2i", 0.3086, 0.3813, 0.4857], ["O", "2i", 0.3274, 0.8459, 0.1247], ["O", "2i", 0.3531, 0.6464, 0.8294], ["O", "2i", 0.379, 0.0184, 0.3338], ["O", "2i", 0.3847, 0.2204, 0.7665]], "relaxed_in": "r²SCAN", "starting_structure": "a calculated one from the Materials Project"}, "values": {"electron_mass_mₑ": 0.51, "electron_masses_by_direction_mₑ": {"at 6° from [110]": 0.5, "across that direction": 0.52}, "electron_density_of_states_mass_mₑ": 0.51, "effective_density_of_conduction_states_at_300_K_per_cm3": 9e+18, "conduction_bottom_at": "Γ", "distance_to_the_next_conduction_band_eV": 1.97, "hole_mass_mₑ": 19, "hole_masses_by_direction_mₑ": {"at 13° from a": 12, "at 16° from [11−1]": 19, "at 15° from [1−1−1]": "over 50"}, "hole_density_of_states_mass_mₑ": 16, "effective_density_of_valence_states_at_300_K_per_cm3": 1.7e+21, "valence_top_at": "near k = (0.1, 0.52, 0.45)", "distance_to_the_next_valence_band_eV": 0.0}, "ground_state": {"method": "r²SCAN", "program": "dft", "energy_above_hull_meV_per_atom": 20, "magnetic_order": "none"}, "notes_on_the_results": {"notes": ["Holes, whose edge lies at a point near k = (0.1, 0.52, 0.45): 11.5 mₑ at 13° from a, 19.4 at 16° from [11−1] and 53 at 15° from [1−1−1], with a harmonic mean of 19.0. Their density-of-states mass, with all bands and valleys, is 16.3 mₑ. At the edge's own wavevector, the next band lies 0.09 eV lower. Among the states within 0.1 eV of the edge, that vertical distance falls to zero.", "HSE06 puts the valence top at zone-boundary point k = (0.5, 0.5, 0.5), so the holes' masses may differ from these.", "The remaining notes are on the crystal's structure and ground state.", "The crystal lies 20 meV per atom above another structure of this formula, one from the Materials Project in space group P2_1/c."]}, "run_times": {"this_property": ["r²SCAN single point with band energies, 6 runs (32 atoms, 36 k-points): from 8 s (bands at 1 k-point) to 48 s (bands at 304 k-points) on 16 vCPUs, summing to 2.5 min.", "BoltzTraP2, band interpolation and Boltzmann transport (32 atoms, 9 bands, 599 irreducible k-points): 8 s on 4 vCPUs (AMD EPYC).", "Together these used 40 vCPU-minutes."]}}